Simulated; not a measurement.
{"formula": "MgVF5", "space_group": "C2/c", "property": "band gap", "method": {"name": "HSE06, without phonons or spin–orbit coupling", "program": "dft", "known_error": "In our tests on 44 magnetic insulators of 3d metals, HSE06 missed the measured gap, mostly an edge of absorption, by 0.7 eV on average, and was usually too wide."}, "notes": ["Excitations within a partly filled d shell can absorb light far below this gap.", "Coordinates of k are in the reciprocal axes of the conventional cell.", "The remaining notes are on the crystal's structure and ground state.", "r²SCAN+U can choose the wrong magnetic order, or give one to a crystal that really has none."], "values": {"band_gap_eV": 3.72, "gap_type": "direct", "valence_top_at": "zone-boundary point k = (0.5, 0.5, 0)", "conduction_bottom_at": "zone-boundary point k = (0.5, 0.5, 0)", "least_direct_gap_eV": 3.72, "sizes_of_the_largest_moments_within_atomic_spheres_μB": {"V": 1.52}}, "structure": {"cell": {"a": 8.49, "b": 6.101, "c": 7.415, "beta": 116.45}, "sites": [["Mg", "4e", 0, 0.4689, 0.25], ["V", "4a", 0, 0, 0], ["F", "4e", 0, 0.1285, 0.25], ["F", "8f", 0.021, 0.3039, 0.9511], ["F", "8f", 0.2474, 0.035, 0.6355]], "relaxed_in": "r²SCAN+U (U = 1 eV on V)", "starting_structure": "a calculated one from the Materials Project"}, "ground_state": {"method": "r²SCAN+U", "program": "dft", "energy_above_hull_meV_per_atom": 36, "band_gap_eV": 1.94, "magnetic_order": "antiferromagnetic"}, "run_times": {"this_property": ["HSE06 single point with band energies (14 atoms, 48 k-points, bands at 4 k-points, spin-polarised): 52 s on 16 vCPUs (Intel Xeon 6975P-C)."]}}